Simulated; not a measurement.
{"material": "amorphous SiO₂/largely crystalline HfO₂ with an oxide layer of 50% Nd and 50% Sc", "family": "dipole layers between amorphous silica and largely crystalline hafnia", "design": {"dopant": "Sc", "codopant": "Nd", "share": 50}, "added_cations_1e14_per_cm2": {"Nd": 3.63, "Sc": 3.63}, "method": "Learned potentials made this structure. NEP89 quenched the two films, and PET-MAD relaxed them, and then, with every mass set to 25 u, melted the middle of the stack at 5000 K, held it at 3200 K for 4.5 ps, cooled it to 1400 K in 9 ps and then to 100 K, and relaxed it. r²SCAN in our DFT code at 500 eV (PAW, Γ point, dipole correction) then relaxed it for up to 12 steps, towards 0.12 eV/Å. Atoms tagged 0 stayed where the potentials put them, and those tagged 2 moved as one body. The undoped stacks' and crystalline oxides' values were calculated beforehand in our DFT code, with the same PAW files. A threshold shift is the vacuum step of a blank, which is the same stack with a layer of HfO₂, less this stack's. The learned potential is poor for open 4f shells, so it melted La in place of Nd, and only the DFT relaxation tells the two apart. There Nd is trivalent, with its 4f electrons held in the core, so their levels are left out of the gap.", "check_against_measurements": "This method missed its check: for six elements, differences between mean shifts were 0.32 V off, where 0.25 was allowed and predicting no change gives 0.44. That supports a large change's direction, and not its size. The other quantities are unchecked. No measured shift was compared for Nd. Measured with Sc alone, in other stacks: −0.05 V for a whole film of its oxide, with fixed charge taken out (Adachi et al., ECS Transactions 11(4), 157, 2007).", "limits": "There is no silicon channel, gate metal or fixed charge, and the layer was put at the interface by hand. The potentials have no explicit long-range electrostatics. PET-MAD's energies favour large dipoles more than r²SCAN's do, so it probably exaggerates differences between layers. The slab's free faces can set its gap. The melt's height is fixed by an assumed volume for each oxide, which the added thickness mostly repeats.", "note": "This is one small glass. Its step scatters from glass to glass by 0.6 to 1.2 V, depending on the layer, so only the mean of many is a prediction. A state's shares are as our DFT code divides it among the atoms, and another division would give other shares.", "caution": "Some of these results are doubtful; see the notes after them.", "zero_of_the_shifts": "The blank only adds HfO₂ to HfO₂, which should shift nothing, yet its vacuum step lies 0.26 ± 0.05 V from that of the stack with no layer, for an unknown cause. So the zero of these shifts is unsure by about that much, and those from the blank were mostly more negative than the measured ones.", "threshold_shift_of_all_cells_V": {"mean": -0.433, "standard_error": 0.063, "cells": 128, "mean_from_the_stack_with_no_layer": -0.168}, "r2SCAN": {"vacuum_step_hafnia_less_silica_eV": -1.095, "slab_gap_eV": 4.305, "highest_filled_state_shares": {"O": 0.94, "Si": 0.0, "Hf": 0.05, "Nd": 0.0, "Sc": 0.0}, "lowest_empty_state_shares": {"O": 0.33, "Si": 0.02, "Hf": 0.15, "Nd": 0.09, "Sc": 0.41}, "threshold_shift_V": -0.532, "largest_force_left_eV_per_angstrom": 0.073, "dopants": {"Nd": {"effective_coordination_number": 6.11, "oxygen_bond_angstrom": 2.413, "share_of_its_oxygens_on_Si": 0.72, "share_of_its_oxygens_on_Hf": 0.48}, "Sc": {"effective_coordination_number": 4.68, "oxygen_bond_angstrom": 2.062, "share_of_its_oxygens_on_Si": 0.75, "share_of_its_oxygens_on_Hf": 0.19}}, "Si_O_Si_bridges": 38, "oxygens_on_one_Si": 20, "O_O_bonds": 0}, "structure_from_the_learned_potentials": {"cell_angstrom": [10.5, 10.5, 29.0], "elements": "O O O Si O Si Si Si O O O O O O Si O Si Si O O O O O O Si O Si O O Si Si Si O Si O O O Si Si O O O O O O O O Si O O O Si O Si O O O O O O Si O Si O Si O Si O Si O Si O O O O O O O Hf O O O O O O Hf Hf Hf O Hf O Hf O O Hf O O O O O O O O O O Hf O O Hf O O O O Hf O Hf Hf O O O O Hf O Hf O O Hf O O O Hf Hf O O Hf Hf Hf Hf O Hf Hf O O Hf O Nd Nd Nd O O O Sc O Sc O O Sc Nd O O O O Sc O", "tags": "10100011111111100111100011000101010111110011101110101110000000100111000011211211212212221111122212121121122211221111222221211221111121222221222111111111111111111111", "positions_angstrom": [[6.181, 2.17, 10.222], [4.009, 0.845, 5.789], [4.435, 2.884, 12.903], [4.506, 9.771, 5.904], [3.148, 3.468, 6.256], [2.521, 4.906, 6.853], [3.231, 5.202, 9.845], [9.382, 2.913, 9.27], [7.61, 0.238, 11.493], [6.99, 6.639, 10.859], [0.812, 6.539, 12.684], [3.885, 1.252, 10.653], [2.377, 6.433, 10.423], [2.386, 8.353, 12.439], [2.028, 1.893, 16.253], [4.399, 2.02, 8.149], [7.486, 9.611, 6.096], [5.017, 1.275, 9.509], [8.063, 8.39, 12.43], [5.676, 10.273, 9.474], [9.204, 9.831, 14.497], [7.993, 0.663, 5.954], [10.472, 0.589, 6.339], [8.596, 8.468, 5.681], [8.695, 9.498, 11.373], [5.851, 6.967, 13.185], [9.773, 7.464, 6.237], [3.448, 8.718, 5.193], [9.188, 4.302, 8.366], [3.574, 1.696, 12.183], [3.411, 1.947, 6.852], [7.323, 6.913, 12.428], [0.634, 7.739, 5.348], [1.259, 3.142, 11.09], [2.069, 1.305, 7.51], [4.784, 8.176, 11.143], [2.609, 3.868, 10.489], [9.504, 8.413, 15.267], [2.781, 4.551, 15.298], [8.557, 2.751, 10.654], [2.666, 6.396, 6.145], [0.243, 10.16, 8.734], [8.753, 8.902, 9.872], [3.871, 4.269, 16.458], [1.925, 1.938, 12.03], [9.349, 5.873, 6.164], [7.144, 2.168, 12.899], [1.511, 7.328, 11.448], [0.577, 8.066, 10.359], [8.902, 1.745, 8.232], [0.325, 3.906, 12.101], [9.834, 4.478, 6.878], [4.718, 5.497, 10.502], [7.352, 1.891, 11.312], [0.43, 2.724, 9.741], [1.863, 9.152, 7.033], [10.144, 7.732, 7.814], [6.03, 9.548, 5.323], [9.42, 3.087, 6.073], [0.948, 4.583, 7.027], [9.185, 1.55, 6.632], [3.348, 5.159, 8.21], [5.49, 6.96, 10.38], [7.209, 9.273, 7.658], [2.166, 7.961, 5.919], [3.591, 0.329, 13.081], [10.2, 8.681, 9.149], [6.353, 7.53, 16.066], [1.078, 0.036, 7.394], [4.611, 9.432, 7.502], [5.838, 8.989, 8.456], [5.655, 7.423, 8.845], [0.471, 6.24, 18.151], [6.163, 5.55, 17.81], [1.601, 4.345, 23.755], [1.492, 5.523, 15.438], [8.129, 8.088, 19.59], [4.04, 0.836, 23.805], [1.554, 9.573, 19.711], [0.308, 9.585, 18.189], [1.636, 2.598, 21.798], [2.792, 0.522, 19.25], [1.6, 0.845, 23.751], [6.853, 7.839, 23.756], [8.948, 8.793, 16.756], [5.478, 4.339, 22.282], [0.229, 4.341, 22.279], [8.146, 6.088, 23.379], [8.299, 4.498, 19.76], [7.364, 2.536, 19.578], [8.0, 5.56, 12.926], [1.803, 6.35, 19.682], [8.983, 4.439, 16.252], [4.043, 4.338, 23.806], [5.477, 0.837, 22.283], [9.29, 0.84, 23.807], [3.563, 2.809, 19.177], [1.638, 9.589, 21.797], [5.619, 0.83, 20.164], [9.293, 4.34, 23.805], [0.661, 4.244, 19.899], [5.974, 2.546, 18.016], [9.609, 2.592, 21.989], [6.256, 4.561, 14.923], [2.186, 3.031, 15.055], [8.144, 9.587, 23.381], [9.614, 9.593, 21.992], [4.361, 2.587, 21.992], [6.695, 9.523, 19.67], [1.25, 2.484, 17.581], [6.888, 6.09, 21.796], [9.612, 6.09, 21.986], [0.295, 7.86, 20.217], [7.407, 5.82, 16.12], [5.711, 7.743, 20.148], [1.625, 2.438, 19.63], [8.143, 2.59, 23.382], [4.362, 9.586, 21.989], [6.889, 9.584, 21.798], [6.852, 4.342, 23.752], [1.602, 7.838, 23.749], [7.005, 6.143, 19.614], [1.638, 6.086, 21.793], [9.65, 4.553, 18.207], [3.572, 1.323, 16.555], [4.363, 6.087, 21.989], [0.226, 0.843, 22.282], [8.454, 6.256, 17.956], [0.447, 0.923, 20.208], [5.465, 9.843, 17.85], [4.485, 1.092, 18.48], [4.655, 4.325, 18.36], [9.294, 7.838, 23.802], [2.712, 8.058, 19.294], [0.229, 7.839, 22.277], [5.481, 7.837, 22.282], [2.893, 6.087, 23.378], [2.892, 2.589, 23.38], [4.042, 7.837, 23.806], [9.725, 7.876, 18.409], [2.894, 9.586, 23.38], [6.886, 2.588, 21.799], [6.849, 0.838, 23.752], [5.205, 8.974, 15.968], [10.059, 10.118, 11.904], [9.401, 0.761, 17.09], [1.107, 10.373, 13.477], [9.956, 4.883, 13.891], [7.936, 0.532, 19.145], [5.808, 4.358, 20.127], [7.491, 1.276, 15.558], [2.063, 7.128, 14.312], [3.522, 5.328, 14.04], [5.299, 4.974, 13.223], [8.846, 6.954, 15.003], [0.621, 8.315, 15.006], [4.408, 8.9, 12.91], [5.565, 2.367, 15.205], [1.006, 0.816, 15.638], [3.386, 5.484, 19.134], [5.843, 9.904, 14.328], [3.657, 8.339, 14.875], [7.592, 0.299, 13.856], [9.018, 2.637, 18.383]]}, "structure_after_r2SCAN": {"cell_angstrom": [10.5, 10.5, 29.0], "elements": "O O O Si O Si Si Si O O O O O O Si O Si Si O O O O O O Si O Si O O Si Si Si O Si O O O Si Si O O O O O O O O Si O O O Si O Si O O O O O O Si O Si O Si O Si O Si O Si O O O O O O O Hf O O O O O O Hf Hf Hf O Hf O Hf O O Hf O O O O O O O O O O Hf O O Hf O O O O Hf O Hf Hf O O O O Hf O Hf O O Hf O O O Hf Hf O O Hf Hf Hf Hf O Hf Hf O O Hf O Nd Nd Nd O O O Sc O Sc O O Sc Nd O O O O Sc O", "tags": "10100011111111100111100011000101010111110011101110101110000000100111000011211211212212221111122212121121122211221111222221211221111121222221222111111111111111111111", "positions_angstrom": [[6.141, 2.231, 10.15], [4.009, 0.845, 5.789], [4.314, 2.934, 12.829], [4.506, 9.771, 5.904], [3.148, 3.468, 6.256], [2.521, 4.906, 6.853], [3.199, 5.214, 9.837], [9.364, 2.923, 9.255], [7.582, 0.323, 11.406], [6.957, 6.532, 10.914], [0.732, 6.672, 12.651], [3.865, 1.239, 10.633], [2.359, 6.444, 10.42], [2.338, 8.443, 12.318], [1.813, 2.065, 15.895], [4.399, 2.02, 8.149], [7.486, 9.611, 6.096], [5.001, 1.276, 9.493], [7.942, 8.475, 12.329], [5.681, 10.286, 9.462], [9.215, 9.958, 14.153], [7.993, 0.663, 5.954], [10.472, 0.589, 6.339], [8.596, 8.468, 5.681], [8.63, 9.555, 11.27], [5.728, 7.051, 13.118], [9.773, 7.464, 6.237], [3.448, 8.718, 5.193], [9.188, 4.302, 8.366], [3.473, 1.724, 12.13], [3.411, 1.947, 6.852], [7.234, 6.997, 12.456], [0.634, 7.739, 5.348], [1.199, 3.195, 11.036], [2.069, 1.305, 7.51], [4.776, 8.2, 11.048], [2.58, 3.874, 10.451], [9.525, 8.64, 15.063], [2.656, 4.652, 14.996], [8.517, 2.82, 10.626], [2.666, 6.396, 6.145], [0.243, 10.16, 8.734], [8.669, 8.889, 9.795], [3.812, 4.205, 16.019], [1.832, 1.968, 11.951], [9.349, 5.873, 6.164], [7.022, 2.246, 12.813], [1.465, 7.372, 11.392], [0.512, 8.024, 10.291], [8.902, 1.745, 8.232], [0.267, 4.02, 11.989], [9.834, 4.478, 6.878], [4.684, 5.493, 10.519], [7.298, 1.961, 11.245], [0.408, 2.712, 9.696], [1.863, 9.152, 7.033], [10.144, 7.732, 7.814], [6.03, 9.548, 5.323], [9.42, 3.087, 6.073], [0.948, 4.583, 7.027], [9.185, 1.55, 6.632], [3.348, 5.159, 8.21], [5.49, 6.946, 10.37], [7.209, 9.273, 7.658], [2.166, 7.961, 5.919], [3.449, 0.383, 13.042], [10.146, 8.7, 9.127], [6.461, 7.741, 15.791], [1.078, 0.036, 7.394], [4.611, 9.432, 7.502], [5.838, 8.989, 8.456], [5.655, 7.423, 8.845], [0.256, 6.446, 17.815], [5.997, 5.703, 17.374], [1.385, 4.542, 23.365], [1.45, 5.686, 15.326], [7.918, 8.275, 19.212], [3.824, 1.033, 23.415], [1.399, 9.749, 19.342], [0.221, 9.719, 17.79], [1.42, 2.796, 21.408], [2.636, 0.735, 18.994], [1.384, 1.042, 23.362], [6.637, 8.037, 23.366], [8.784, 9.104, 16.45], [5.262, 4.536, 21.892], [0.013, 4.539, 21.89], [7.93, 6.285, 22.99], [8.043, 4.669, 19.419], [7.161, 2.674, 19.192], [7.922, 5.762, 13.209], [1.629, 6.533, 19.284], [8.892, 4.575, 15.921], [3.827, 4.535, 23.416], [5.261, 1.034, 21.893], [9.074, 1.038, 23.418], [3.369, 3.032, 18.814], [1.422, 9.787, 21.408], [5.451, 1.061, 19.78], [9.077, 4.537, 23.415], [0.447, 4.427, 19.548], [5.774, 2.72, 17.618], [9.393, 2.79, 21.6], [6.069, 4.614, 14.653], [1.87, 3.236, 14.722], [7.928, 9.785, 22.991], [9.398, 9.79, 21.602], [4.145, 2.785, 21.602], [6.503, 9.719, 19.306], [1.036, 2.622, 17.242], [6.672, 6.288, 21.406], [9.396, 6.288, 21.596], [0.1, 8.059, 19.83], [7.345, 5.946, 15.654], [5.507, 7.939, 19.753], [1.445, 2.619, 19.274], [7.927, 2.787, 22.992], [4.146, 9.784, 21.6], [6.673, 9.782, 21.409], [6.636, 4.539, 23.362], [1.386, 8.036, 23.359], [6.793, 6.335, 19.197], [1.422, 6.284, 21.403], [9.451, 4.742, 17.916], [3.347, 1.497, 16.206], [4.147, 6.285, 21.599], [0.01, 1.041, 21.892], [8.27, 6.421, 17.599], [0.241, 1.103, 19.806], [5.282, 10.047, 17.546], [4.27, 1.304, 18.118], [4.463, 4.542, 17.95], [9.078, 8.035, 23.412], [2.592, 8.227, 19.091], [0.013, 8.036, 21.887], [5.265, 8.034, 21.892], [2.677, 6.284, 22.988], [2.676, 2.786, 22.991], [3.826, 8.034, 23.416], [9.517, 8.062, 18.047], [2.678, 9.784, 22.99], [6.67, 2.785, 21.41], [6.633, 1.036, 23.362], [5.192, 9.078, 15.746], [10.043, 10.15, 11.647], [9.337, 0.953, 16.858], [1.03, 10.427, 13.252], [10.037, 5.04, 13.829], [7.789, 0.701, 18.816], [5.504, 4.636, 19.74], [7.453, 1.337, 15.426], [2.01, 7.306, 14.242], [3.324, 5.455, 13.726], [5.099, 5.023, 12.989], [9.038, 7.118, 14.915], [0.66, 8.605, 14.893], [4.345, 8.981, 12.778], [5.503, 2.47, 15.012], [0.773, 1.01, 15.288], [3.005, 5.701, 18.274], [5.748, 10.039, 14.11], [3.657, 8.387, 14.719], [7.526, 0.396, 13.732], [8.811, 2.831, 18.04]]}, "notes_on_the_results": {"known_limit": "Where our DFT code holds a lanthanide's 4f shell in the core, it uses pslibrary's PAW files with an added f projector. That projector was set by agreement with VASP, so a repeat in VASP isn't wholly independent. "}, "run_times": ["melt and quench of 2 cells with the learned potential PET-MAD, 64 runs (164 atoms): 2,202 to 6,378 s each on 4 vCPUs (AMD EPYC, Intel Xeon).", "r²SCAN relaxation in our DFT code, 128 runs (164 atoms): 132 to 704 s each on 16 vCPUs (AMD EPYC, Intel Xeon).", "HSE06 single point in our DFT code, 4 runs (164 atoms): 435 to 778 s each on 16 vCPUs (AMD EPYC)."]}